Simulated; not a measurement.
{"formula": "La4Zr3O12", "space_group": "P1", "property": "band gap under pressure", "method": {"name": "r²SCAN, from cells of slightly less and more volume with the shape and atoms relaxed, at 0 K", "program": "dft", "known_error": "In our tests of r²SCAN on nine mostly stiff crystals without moments, the gap's dE/d ln V was on average 1.0 eV from the measured one and its dE/dP 7 meV per GPa, though a soft crystal's error per GPa can be many times that."}, "notes": ["The remaining notes are on the crystal's structure and ground state.", "The gap in r²SCAN is typically 20 to 30% too narrow, by our tests."], "caution": "Some of these results are doubtful; see the notes after them.", "values": {"gap_slope_with_pressure_meV_per_GPa": null, "gap_slope_with_log_volume_eV": null, "least_direct_gap_slope_with_log_volume_eV": null, "hydrostatic_bulk_modulus_GPa": null}, "structure": {"cell": {"a": 6.622, "b": 6.635, "c": 6.638, "alpha": 98.03, "beta": 98.81, "gamma": 100.44}, "sites": [["La", "1a", 0, 0, 0], ["La", "1a", 0.0981, 0.2662, 0.5671], ["La", "1a", 0.4024, 0.788, 0.7201], ["La", "1a", 0.5629, 0.0938, 0.2636], ["Zr", "1a", 0.3245, 0.5352, 0.1561], ["Zr", "1a", 0.7177, 0.4068, 0.8758], ["Zr", "1a", 0.8445, 0.7008, 0.4631], ["O", "1a", 0.023, 0.3791, 0.9584], ["O", "1a", 0.1016, 0.9446, 0.6737], ["O", "1a", 0.1052, 0.5824, 0.4159], ["O", "1a", 0.275, 0.2513, 0.2676], ["O", "1a", 0.2855, 0.81, 0.0546], ["O", "1a", 0.3974, 0.4544, 0.8392], ["O", "1a", 0.5244, 0.7588, 0.4076], ["O", "1a", 0.6384, 0.0971, 0.9184], ["O", "1a", 0.663, 0.4872, 0.1846], ["O", "1a", 0.7522, 0.3183, 0.5696], ["O", "1a", 0.7701, 0.6994, 0.7692], ["O", "1a", 0.8801, 0.9529, 0.3097]], "relaxed_in": "r²SCAN", "starting_structure": "a guess, made by putting other elements into another crystal's structure, and relaxing or resizing it with learned potentials"}, "ground_state": {"method": "r²SCAN", "program": "dft", "energy_above_hull_meV_per_atom": 65, "band_gap_eV": 4.38, "magnetic_order": "none"}, "notes_on_the_results": {"notes": ["Under pressure the cell's shape doesn't follow smoothly, so the numbers that follow may be far off, and don't count as results. With 2% less and more volume (steps of 0.02 in ln V), and the shape and atoms relaxed, the pressure changes by +2.74 and −1.77 GPa, which is a bulk modulus of 113 GPa. Each 1% of volume changes a by 0.23%, b by 0.43% and c by 0.41%, and the angles too. The r²SCAN gap changes by −37 meV when squeezed and by +38 meV when stretched, so dE/d ln V is 1.86 eV and dE/dP is −16.5 meV per GPa. The least direct gap changes by −24 meV when squeezed and by +31 meV when stretched, so its dE/d ln V is 1.38 eV and its dE/dP is −12.2 meV per GPa.", "The remaining notes are on the crystal's structure and ground state.", "Another structure of this formula, one built by analogy with a form of Y₄Zr₃O₁₂, in space group P-1, lies 24 meV per atom below the crystal."]}, "run_times": {"this_property": ["r²SCAN relaxation in a fixed cell, 11 runs (19 atoms, 168 k-points): from 50 s (3 steps) to 2.1 min (7 steps) on 16 vCPUs (AMD EPYC), summing to 17 min.", "r²SCAN single point with band energies, 3 runs (19 atoms, 36 k-points): from 19 s (bands at 95 k-points) to 24 s (bands at 94 k-points) on 16 vCPUs (AMD EPYC), summing to 64 s.", "Together these used 4.8 vCPU-hours."]}}